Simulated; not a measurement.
{"series": "On fluorinated β-Ga₂O₃(010), with 11.6 F per nm², one Ga atom takes one I after another", "what_changes": "their number", "about": "These values are gathered from the members' own records, and the series may have further members that aren't given here. A pair of members is compared in the methods that have both. The methods disagree on it if two put it in opposite orders, each by more than any stated margin, and it's otherwise too close to tell if one is within that margin. Signs are counted likewise. A percentage is null where the mean size is within the margin. Agreement between methods doesn't show that they're right.", "quantities": [{"quantity": "the energy to take up the last ligand from its acid, in eV", "methods_and_checks": ["A model of a step in thermal atomic layer etching. Materials and reagents are varied systematically, so this pair needn't be a known or workable etch. Each value is the energy of its equation's right side less the left, so a large positive one is a very unfavourable step. What isn't in square brackets is a gas. Each gas is the one written molecule, though some would condense or form dimers, as those of Al and Ga do strongly. Plane-wave PAW DFT, with no zero-point terms. Learned potentials proposed the structures, r²SCAN+rVV10 converged them, and any other method is a single point on those. RPBE has no dispersion term, so can put a state that dispersion binds, as it does a large adsorbed molecule, far too high. This sort missed our check against the temperatures at which chlorosilanes and TiCl₄ begin to etch fluoride powders, which tests only an order. Over 17 cases, the energy of an atom's whole removal from one flat face in r²SCAN+rVV10 put 28 of 38 like pairs (74%) in the measured order, where the mark was 75% and chance gives 50%. Those cases rest on seven slabs, and no other ligand or sort of surface was tested. With two or more ligands on the atom, one search alone can miss a far lower form. "], "members": [{"member": "1", "note": "[surface] + HI → [Ga with 1 I] + HF. The whole face can rebuild to a lower form.", "r²SCAN+rVV10": -0.74, "HSE06-D3(BJ)": -1.01, "rev-vdW-DF2": -0.75, "RPBE": -0.49, "ωB97M-V": -0.72}, {"member": "2", "note": "[Ga with 1 I] + HI → [Ga with 2 I] + HF. With 2 I, a ligand is mainly bonded to a neighbouring Ga atom. By a learned potential, the surface with 2 I on its Ga atom and 2 F fewer is metastable by about 0.8 eV. The whole face can rebuild to a lower form.", "r²SCAN+rVV10": 0.27, "HSE06-D3(BJ)": -0.04, "rev-vdW-DF2": 0.17, "RPBE": 0.37, "ωB97M-V": 0.23}, {"member": "3", "note": "[Ga with 2 I] + HI → [Ga with 3 I] + HF. With 2 I, a ligand is mainly bonded to a neighbouring Ga atom. With 3 I, the Ga atom has moved 5.3 Å from its site, and is already partly removed. By a learned potential, the surface with 2 I on its Ga atom and 2 F fewer is metastable by about 0.8 eV. The whole face can rebuild to a lower form.", "r²SCAN+rVV10": 0.13, "HSE06-D3(BJ)": -0.31, "rev-vdW-DF2": -0.18, "RPBE": -0.66, "ωB97M-V": 0.1}], "agreement": {"margin": 0.03, "all methods but RPBE": {"on_each_member's_sign": {"agree": 1, "disagree": 2}, "on_each_pair's_order": {"agree": 3, "disagree": 0}}, "all methods": {"on_each_member's_sign": {"agree": 1, "disagree": 2}, "on_each_pair's_order": {"agree": 2, "disagree": 1}}, "HSE06-D3(BJ) against r²SCAN+rVV10": {"on_each_member's_sign": {"agree": 1, "disagree": 2}, "on_each_pair's_order": {"agree": 3, "disagree": 0}, "mean_difference": -0.34, "mean_absolute_difference_as_percent_of_the_mean_size": 89.5, "mean_absolute_difference_in_changes_between_members_as_percent_of_their_mean_size": 16.8}, "rev-vdW-DF2 against r²SCAN+rVV10": {"on_each_member's_sign": {"agree": 2, "disagree": 1}, "on_each_pair's_order": {"agree": 3, "disagree": 0}, "mean_difference": -0.14, "mean_absolute_difference_as_percent_of_the_mean_size": 36.8, "mean_absolute_difference_in_changes_between_members_as_percent_of_their_mean_size": 29.7}, "ωB97M-V against r²SCAN+rVV10": {"on_each_member's_sign": {"agree": 3, "disagree": 0}, "on_each_pair's_order": {"agree": 3, "disagree": 0}, "mean_difference": -0.0167, "mean_absolute_difference_as_percent_of_the_mean_size": 7.9, "mean_absolute_difference_in_changes_between_members_as_percent_of_their_mean_size": 5.9}, "RPBE against r²SCAN+rVV10": {"on_each_member's_sign": {"agree": 2, "disagree": 1}, "on_each_pair's_order": {"agree": 2, "disagree": 1}, "mean_difference": -0.147, "mean_absolute_difference_as_percent_of_the_mean_size": 100.0, "mean_absolute_difference_in_changes_between_members_as_percent_of_their_mean_size": 103.0}}}, {"quantity": "the energy for the atom to leave with its ligands, in eV", "methods_and_checks": ["A model of a step in thermal atomic layer etching. Materials and reagents are varied systematically, so this pair needn't be a known or workable etch. Each value is the energy of its equation's right side less the left, so a large positive one is a very unfavourable step. What isn't in square brackets is a gas. Each gas is the one written molecule, though some would condense or form dimers, as those of Al and Ga do strongly. Plane-wave PAW DFT, with no zero-point terms. Learned potentials proposed the structures, r²SCAN+rVV10 converged them, and any other method is a single point on those. RPBE has no dispersion term, so can put a state that dispersion binds, as it does a large adsorbed molecule, far too high. This sort missed our check against the temperatures at which chlorosilanes and TiCl₄ begin to etch fluoride powders, which tests only an order. Over 17 cases, the energy of an atom's whole removal from one flat face in r²SCAN+rVV10 put 28 of 38 like pairs (74%) in the measured order, where the mark was 75% and chance gives 50%. Those cases rest on seven slabs, and no other ligand or sort of surface was tested. With two or more ligands on the atom, one search alone can miss a far lower form. "], "members": [{"member": "1", "note": "[Ga with 1 I] → [vacancy] + GaF₂I. In r²SCAN+rVV10 the vacancy can heal by 1.2 eV. The whole face can rebuild to a lower form.", "r²SCAN+rVV10": 5.06, "HSE06-D3(BJ)": 4.64, "rev-vdW-DF2": 4.1, "RPBE": 2.06, "ωB97M-V": 4.98}, {"member": "2", "note": "[Ga with 2 I] → [vacancy] + GaFI₂. With 2 I, a ligand is mainly bonded to a neighbouring Ga atom. By a learned potential, the surface with 2 I on its Ga atom and 2 F fewer is metastable by about 0.8 eV. In r²SCAN+rVV10 the vacancy can heal by 1.2 eV. The whole face can rebuild to a lower form.", "r²SCAN+rVV10": 4.23, "HSE06-D3(BJ)": 4.01, "rev-vdW-DF2": 3.37, "RPBE": 1.14, "ωB97M-V": 4.2}, {"member": "3", "note": "[Ga with 3 I] → [vacancy] + GaI₃. With 3 I, the Ga atom has moved 5.3 Å from its site, and is already partly removed. By a learned potential, the surface with 3 I on its Ga atom and 3 F fewer is metastable by about 0.6 eV. In r²SCAN+rVV10 the vacancy can heal by 1.2 eV. The whole face can rebuild to a lower form.", "r²SCAN+rVV10": 3.58, "HSE06-D3(BJ)": 3.66, "rev-vdW-DF2": 3.05, "RPBE": 1.3, "ωB97M-V": 3.58}], "agreement": {"margin": 0.03, "all methods but RPBE": {"on_each_member's_sign": {"agree": 3, "disagree": 0}, "on_each_pair's_order": {"agree": 3, "disagree": 0}}, "all methods": {"on_each_member's_sign": {"agree": 3, "disagree": 0}, "on_each_pair's_order": {"agree": 2, "disagree": 1}}, "HSE06-D3(BJ) against r²SCAN+rVV10": {"on_each_member's_sign": {"agree": 3, "disagree": 0}, "on_each_pair's_order": {"agree": 3, "disagree": 0}, "mean_difference": -0.187, "mean_absolute_difference_as_percent_of_the_mean_size": 5.6, "mean_absolute_difference_in_changes_between_members_as_percent_of_their_mean_size": 33.8}, "rev-vdW-DF2 against r²SCAN+rVV10": {"on_each_member's_sign": {"agree": 3, "disagree": 0}, "on_each_pair's_order": {"agree": 3, "disagree": 0}, "mean_difference": -0.783, "mean_absolute_difference_as_percent_of_the_mean_size": 18.3, "mean_absolute_difference_in_changes_between_members_as_percent_of_their_mean_size": 29.1}, "ωB97M-V against r²SCAN+rVV10": {"on_each_member's_sign": {"agree": 3, "disagree": 0}, "on_each_pair's_order": {"agree": 3, "disagree": 0}, "mean_difference": -0.0367, "mean_absolute_difference_as_percent_of_the_mean_size": 0.9, "mean_absolute_difference_in_changes_between_members_as_percent_of_their_mean_size": 5.4}, "RPBE against r²SCAN+rVV10": {"on_each_member's_sign": {"agree": 3, "disagree": 0}, "on_each_pair's_order": {"agree": 2, "disagree": 1}, "mean_difference": -2.79, "mean_absolute_difference_as_percent_of_the_mean_size": 65.0, "mean_absolute_difference_in_changes_between_members_as_percent_of_their_mean_size": 54.7}}}, {"quantity": "the energy of the whole removal from this site, in eV", "methods_and_checks": ["A model of a step in thermal atomic layer etching. Materials and reagents are varied systematically, so this pair needn't be a known or workable etch. Each value is the energy of its equation's right side less the left, so a large positive one is a very unfavourable step. What isn't in square brackets is a gas. Each gas is the one written molecule, though some would condense or form dimers, as those of Al and Ga do strongly. Plane-wave PAW DFT, with no zero-point terms. Learned potentials proposed the structures, r²SCAN+rVV10 converged them, and any other method is a single point on those. RPBE has no dispersion term, so can put a state that dispersion binds, as it does a large adsorbed molecule, far too high. This sort missed our check against the temperatures at which chlorosilanes and TiCl₄ begin to etch fluoride powders, which tests only an order. Over 17 cases, the energy of an atom's whole removal from one flat face in r²SCAN+rVV10 put 28 of 38 like pairs (74%) in the measured order, where the mark was 75% and chance gives 50%. Those cases rest on seven slabs, and no other ligand or sort of surface was tested. With two or more ligands on the atom, one search alone can miss a far lower form. "], "members": [{"member": "1", "note": "[surface] + HI → [vacancy] + GaF₂I + HF. In r²SCAN+rVV10 the vacancy can heal by 1.2 eV. The whole face can rebuild to a lower form.", "r²SCAN+rVV10": 4.33, "HSE06-D3(BJ)": 3.63, "rev-vdW-DF2": 3.35, "RPBE": 1.57, "ωB97M-V": 4.26}, {"member": "2", "note": "[surface] + 2 HI → [vacancy] + GaFI₂ + 2 HF. In r²SCAN+rVV10 the vacancy can heal by 1.2 eV. The whole face can rebuild to a lower form.", "r²SCAN+rVV10": 3.76, "HSE06-D3(BJ)": 2.96, "rev-vdW-DF2": 2.79, "RPBE": 1.02, "ωB97M-V": 3.71}, {"member": "3", "note": "[surface] + 3 HI → [vacancy] + GaI₃ + 3 HF. In r²SCAN+rVV10 the vacancy can heal by 1.2 eV. The whole face can rebuild to a lower form.", "r²SCAN+rVV10": 3.25, "HSE06-D3(BJ)": 2.3, "rev-vdW-DF2": 2.28, "RPBE": 0.53, "ωB97M-V": 3.19}], "agreement": {"margin": 0.03, "all methods but RPBE": {"on_each_member's_sign": {"agree": 3, "disagree": 0}, "on_each_pair's_order": {"agree": 3, "disagree": 0}}, "all methods": {"on_each_member's_sign": {"agree": 3, "disagree": 0}, "on_each_pair's_order": {"agree": 3, "disagree": 0}}, "HSE06-D3(BJ) against r²SCAN+rVV10": {"on_each_member's_sign": {"agree": 3, "disagree": 0}, "on_each_pair's_order": {"agree": 3, "disagree": 0}, "mean_difference": -0.817, "mean_absolute_difference_as_percent_of_the_mean_size": 21.6, "mean_absolute_difference_in_changes_between_members_as_percent_of_their_mean_size": 23.1}, "rev-vdW-DF2 against r²SCAN+rVV10": {"on_each_member's_sign": {"agree": 3, "disagree": 0}, "on_each_pair's_order": {"agree": 3, "disagree": 0}, "mean_difference": -0.973, "mean_absolute_difference_as_percent_of_the_mean_size": 25.7, "mean_absolute_difference_in_changes_between_members_as_percent_of_their_mean_size": 0.9}, "ωB97M-V against r²SCAN+rVV10": {"on_each_member's_sign": {"agree": 3, "disagree": 0}, "on_each_pair's_order": {"agree": 3, "disagree": 0}, "mean_difference": -0.06, "mean_absolute_difference_as_percent_of_the_mean_size": 1.6, "mean_absolute_difference_in_changes_between_members_as_percent_of_their_mean_size": 1.9}, "RPBE against r²SCAN+rVV10": {"on_each_member's_sign": {"agree": 3, "disagree": 0}, "on_each_pair's_order": {"agree": 3, "disagree": 0}, "mean_difference": -2.74, "mean_absolute_difference_as_percent_of_the_mean_size": 72.5, "mean_absolute_difference_in_changes_between_members_as_percent_of_their_mean_size": 3.7}}}, {"quantity": "the energy to take up the last ligand from another reagent, in eV", "methods_and_checks": ["A model of a step in thermal atomic layer etching. Materials and reagents are varied systematically, so this pair needn't be a known or workable etch. Each value is the energy of its equation's right side less the left, so a large positive one is a very unfavourable step. What isn't in square brackets is a gas. Each gas is the one written molecule, though some would condense or form dimers, as those of Al and Ga do strongly. Plane-wave PAW DFT, with no zero-point terms. Learned potentials proposed the structures, r²SCAN+rVV10 converged them, and any other method is a single point on those. RPBE has no dispersion term, so can put a state that dispersion binds, as it does a large adsorbed molecule, far too high. This sort missed our check against the temperatures at which chlorosilanes and TiCl₄ begin to etch fluoride powders, which tests only an order. Over 17 cases, the energy of an atom's whole removal from one flat face in r²SCAN+rVV10 put 28 of 38 like pairs (74%) in the measured order, where the mark was 75% and chance gives 50%. Those cases rest on seven slabs, and no other ligand or sort of surface was tested. With two or more ligands on the atom, one search alone can miss a far lower form. "], "members": [{"member": "1", "note": "[surface] + SiI₄ → [Ga with 1 I] + SiFI₃. The whole face can rebuild to a lower form.", "r²SCAN+rVV10": -1.31, "HSE06-D3(BJ)": -1.38, "rev-vdW-DF2": -1.25, "RPBE": -0.97, "ωB97M-V": -1.29}, {"member": "2", "note": "[Ga with 1 I] + SiI₄ → [Ga with 2 I] + SiFI₃. With 2 I, a ligand is mainly bonded to a neighbouring Ga atom. By a learned potential, the surface with 2 I on its Ga atom and 2 F fewer is metastable by about 0.8 eV. The whole face can rebuild to a lower form.", "r²SCAN+rVV10": -0.3, "HSE06-D3(BJ)": -0.41, "rev-vdW-DF2": -0.33, "RPBE": -0.11, "ωB97M-V": -0.35}, {"member": "3", "note": "[Ga with 2 I] + SiI₄ → [Ga with 3 I] + SiFI₃. With 2 I, a ligand is mainly bonded to a neighbouring Ga atom. With 3 I, the Ga atom has moved 5.3 Å from its site, and is already partly removed. By a learned potential, the surface with 2 I on its Ga atom and 2 F fewer is metastable by about 0.8 eV. The whole face can rebuild to a lower form.", "r²SCAN+rVV10": -0.44, "HSE06-D3(BJ)": -0.68, "rev-vdW-DF2": -0.68, "RPBE": -1.14, "ωB97M-V": -0.48}], "agreement": {"margin": 0.03, "all methods but RPBE": {"on_each_member's_sign": {"agree": 3, "disagree": 0}, "on_each_pair's_order": {"agree": 3, "disagree": 0}}, "all methods": {"on_each_member's_sign": {"agree": 3, "disagree": 0}, "on_each_pair's_order": {"agree": 2, "disagree": 1}}, "HSE06-D3(BJ) against r²SCAN+rVV10": {"on_each_member's_sign": {"agree": 3, "disagree": 0}, "on_each_pair's_order": {"agree": 3, "disagree": 0}, "mean_difference": -0.14, "mean_absolute_difference_as_percent_of_the_mean_size": 20.5, "mean_absolute_difference_in_changes_between_members_as_percent_of_their_mean_size": 16.8}, "rev-vdW-DF2 against r²SCAN+rVV10": {"on_each_member's_sign": {"agree": 3, "disagree": 0}, "on_each_pair's_order": {"agree": 3, "disagree": 0}, "mean_difference": -0.07, "mean_absolute_difference_as_percent_of_the_mean_size": 16.1, "mean_absolute_difference_in_changes_between_members_as_percent_of_their_mean_size": 29.7}, "ωB97M-V against r²SCAN+rVV10": {"on_each_member's_sign": {"agree": 3, "disagree": 0}, "on_each_pair's_order": {"agree": 3, "disagree": 0}, "mean_difference": -0.0233, "mean_absolute_difference_as_percent_of_the_mean_size": 5.4, "mean_absolute_difference_in_changes_between_members_as_percent_of_their_mean_size": 6.9}, "RPBE against r²SCAN+rVV10": {"on_each_member's_sign": {"agree": 3, "disagree": 0}, "on_each_pair's_order": {"agree": 2, "disagree": 1}, "mean_difference": -0.0567, "mean_absolute_difference_as_percent_of_the_mean_size": 60.0, "mean_absolute_difference_in_changes_between_members_as_percent_of_their_mean_size": 103.0}}}, {"quantity": "the energy of the whole removal from this site by that reagent, in eV", "methods_and_checks": ["A model of a step in thermal atomic layer etching. Materials and reagents are varied systematically, so this pair needn't be a known or workable etch. Each value is the energy of its equation's right side less the left, so a large positive one is a very unfavourable step. What isn't in square brackets is a gas. Each gas is the one written molecule, though some would condense or form dimers, as those of Al and Ga do strongly. Plane-wave PAW DFT, with no zero-point terms. Learned potentials proposed the structures, r²SCAN+rVV10 converged them, and any other method is a single point on those. RPBE has no dispersion term, so can put a state that dispersion binds, as it does a large adsorbed molecule, far too high. This sort missed our check against the temperatures at which chlorosilanes and TiCl₄ begin to etch fluoride powders, which tests only an order. Over 17 cases, the energy of an atom's whole removal from one flat face in r²SCAN+rVV10 put 28 of 38 like pairs (74%) in the measured order, where the mark was 75% and chance gives 50%. Those cases rest on seven slabs, and no other ligand or sort of surface was tested. With two or more ligands on the atom, one search alone can miss a far lower form. "], "members": [{"member": "1", "note": "[surface] + SiI₄ → [vacancy] + GaF₂I + SiFI₃. In r²SCAN+rVV10 the vacancy can heal by 1.2 eV. The whole face can rebuild to a lower form.", "r²SCAN+rVV10": 3.75, "HSE06-D3(BJ)": 3.26, "rev-vdW-DF2": 2.85, "RPBE": 1.09, "ωB97M-V": 3.69}, {"member": "2", "note": "[surface] + 2 SiI₄ → [vacancy] + GaFI₂ + 2 SiFI₃. In r²SCAN+rVV10 the vacancy can heal by 1.2 eV. The whole face can rebuild to a lower form.", "r²SCAN+rVV10": 2.62, "HSE06-D3(BJ)": 2.21, "rev-vdW-DF2": 1.79, "RPBE": 0.06, "ωB97M-V": 2.56}, {"member": "3", "note": "[surface] + 3 SiI₄ → [vacancy] + GaI₃ + 3 SiFI₃. In r²SCAN+rVV10 the vacancy can heal by 1.2 eV. The whole face can rebuild to a lower form.", "r²SCAN+rVV10": 1.53, "HSE06-D3(BJ)": 1.18, "rev-vdW-DF2": 0.78, "RPBE": -0.92, "ωB97M-V": 1.46}], "agreement": {"margin": 0.03, "all methods but RPBE": {"on_each_member's_sign": {"agree": 3, "disagree": 0}, "on_each_pair's_order": {"agree": 3, "disagree": 0}}, "all methods": {"on_each_member's_sign": {"agree": 2, "disagree": 1}, "on_each_pair's_order": {"agree": 3, "disagree": 0}}, "HSE06-D3(BJ) against r²SCAN+rVV10": {"on_each_member's_sign": {"agree": 3, "disagree": 0}, "on_each_pair's_order": {"agree": 3, "disagree": 0}, "mean_difference": -0.417, "mean_absolute_difference_as_percent_of_the_mean_size": 15.8, "mean_absolute_difference_in_changes_between_members_as_percent_of_their_mean_size": 6.3}, "rev-vdW-DF2 against r²SCAN+rVV10": {"on_each_member's_sign": {"agree": 3, "disagree": 0}, "on_each_pair's_order": {"agree": 3, "disagree": 0}, "mean_difference": -0.827, "mean_absolute_difference_as_percent_of_the_mean_size": 31.4, "mean_absolute_difference_in_changes_between_members_as_percent_of_their_mean_size": 6.8}, "ωB97M-V against r²SCAN+rVV10": {"on_each_member's_sign": {"agree": 3, "disagree": 0}, "on_each_pair's_order": {"agree": 3, "disagree": 0}, "mean_difference": -0.0633, "mean_absolute_difference_as_percent_of_the_mean_size": 2.4, "mean_absolute_difference_in_changes_between_members_as_percent_of_their_mean_size": 0.5}, "RPBE against r²SCAN+rVV10": {"on_each_member's_sign": {"agree": 2, "disagree": 1}, "on_each_pair's_order": {"agree": 3, "disagree": 0}, "mean_difference": -2.56, "mean_absolute_difference_as_percent_of_the_mean_size": 97.1, "mean_absolute_difference_in_changes_between_members_as_percent_of_their_mean_size": 9.5}}}]}